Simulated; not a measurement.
{"formula": "Nb4Rh", "space_group": "R-3m", "property": "Bader charges", "method": {"name": "r²SCAN, with Bader's analysis of the density", "program": "our DFT code", "known_error": "In our tests on over 100 crystals, our DFT code's and VASP's mean charges of an element differed by 0.01 e in the median, and by about 0.3 e at most, in perchlorates, where our DFT code's match a calculation with all the electrons."}, "notes": ["Sites are numbered by element in the order of the structure's list, and are given only where an element's atoms differ by 0.05 e or more.", "A Bader charge is not an oxidation state: in a salt it's usually smaller, and in an alloy it also counts how the atoms share the space.", "Our own script averages the atoms' charges, and gives any maximum of the density on a bond between two like atoms of a non-metal or metalloid to those atoms.", "Electrons between the atoms, as in an electride, count as an atom's unless the density has a maximum there."], "structure": {"cell": {"a": 4.604, "c": 13.927}, "sites": [["Nb", "6c", 0, 0, 0.1981], ["Nb", "6c", 0, 0, 0.4], ["Rh", "3a", 0, 0, 0]], "relaxed_in": "r²SCAN", "starting_structure": "a calculated one from the Alexandria database"}, "values": {"mean_charges_e": {"Nb": 0.37, "Rh": -1.5}, "charges_of_unlike_sites_e": {"Nb1": 0.25, "Nb2": 0.5}, "mean_basin_volumes_Å3": {"Nb": 16.2, "Rh": 20.4}}, "ground_state": {"method": "r²SCAN", "program": "our DFT code", "energy_above_hull_meV_per_atom": 81, "magnetic_order": "none"}, "run_times": {"this_property": ["Our DFT code, r²SCAN single point with Bader charges (5 atoms, 11×11×11 k-mesh): 15 s on 4 vCPUs (AMD EPYC)."]}}